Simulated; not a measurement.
{"formula": "MnPdCu4", "space_group": "C2/m", "property": "magnetocrystalline anisotropy and orbital moments", "method": {"name": "r²SCAN with spin–orbit coupling, in the projected form, by second variation, summed by tetrahedra", "program": "dft", "known_error": "On 20 ferromagnetic metals in our tests, given their measured structures and orders, it had the measured easy direction for 16 and the anisotropy constant within a factor of two for 10, but another order can reverse its sign. r²SCAN has no unique form for spins that can tilt. On 60 random magnets with small cells, in the DFT code but with smearing, older PAW data and coarser k-meshes, the spin–orbit part in its multicollinear form, which we trust less, differed from the projected form's by a median of 21%, and had the other sign for 6. In the projected form, second variation came within 10% of self-consistent runs for 56 of the 58 of those that had both."}, "notes": ["The anisotropy field is 2K/M, the magnetic hardness is √(K/μ₀M²), and the bound on the energy product is for a coercivity as large as that field.", "The anisotropy is for 0 K, and includes the dipolar energy. We haven't tested the orbital moments against measurements.", "An element's sites are numbered as they come in the structure.", "The remaining notes are on the crystal's structure and ground state.", "r²SCAN can give a metal moments that are too large, or that the real one lacks, and can choose the wrong order."], "caution": "Some of these results are doubtful; see the notes after them.", "structure": {"cell": {"a": 8.373, "b": 3.652, "c": 5.239, "beta": 108.84}, "sites": [["Mn", "2a", 0, 0, 0], ["Pd", "2c", 0, 0, 0.5], ["Cu", "4i", 0.3291, 0, 0.1636], ["Cu", "4i", 0.3303, 0, 0.6669]], "relaxed_in": "r²SCAN", "starting_structure": "a calculated one from the Alexandria database"}, "values": {"anisotropy_constant_MJ_per_m3": 0.062, "anisotropy_energy_meV_per_magnetic_atom": 0.03, "easy_axis": "b", "hard_axis": "[0.02 0 1]", "direction_is_clear_of_the_k_point_error": true, "anisotropy_field_T": 0.23, "magnetic_hardness_parameter": 0.4, "bound_on_the_energy_product_kJ_per_m3": 84, "spin_magnetisation_T": 0.69, "orbital_moments_μB": {"spins along b": {"Mn": 0.01, "Pd": 0.011, "Cu1": 0.006, "Cu2": 0.004}, "spins along [1 0 0.47]": {"Mn": 0.011, "Pd": 0.015, "Cu1": 0.006, "Cu2": 0.004}}}, "ground_state": {"method": "r²SCAN", "program": "dft", "energy_above_hull_meV_per_atom": 77, "magnetic_order": "ferromagnetic"}, "notes_on_the_results": {"notes": ["Spin–orbit coupling is added to the collinear state by second variation. In r²SCAN the spin moments within atomic spheres are Mn 4.00, Pd 0.14, Cu1 0.09, Cu2 0.06 μB.", "The easiest direction is b. Spins along [1 0 0.47] cost 0.0295 meV per magnetic atom more, and along [0.02 0 1], the hardest, 0.1733. The barrier between the first two is K = 0.062 MJ/m³, to within about 0.015 from the k-points and how they are summed.", "In meV per magnetic atom, the energy along [1 0 0.47] less that along b is made of +0.0063 from spin–orbit coupling in second variation with smearing, +0.0030 from removing the smearing and +0.0202 from the dipolar fields between the atoms (without a sample's shape). Half the change in each element's spin–orbit energy is Mn −0.0140, Pd −0.0072, Cu +0.0291. That splits what two elements cause together equally between them, and would add up to the first part if second order were exact.", "Orbital moments are means over a site's atoms, projected on orthogonalised (Löwdin) atomic orbitals, in second variation, and positive where parallel to the atom's spin.", "The elements' parts nearly cancel, so second variation may be far off a self-consistent result.", "The dipolar part is summed over the spin density of the run without spin–orbit coupling. It leaves out each atom's field on itself, taking an atom to be all the points that lie nearest to it. With touching spheres as the atoms, it would be +0.0198 meV per magnetic atom, in place of +0.0202.", "In its projected form, r²SCAN sees the spin density only along the direction that is being tested, so a tilt of the spins away from that direction has no exchange field.", "The finest k-mesh has 4,200 points. The directions' energies are summed on it by tetrahedra, which have no smearing but converge more slowly with the k-mesh. The density, the spin and orbital moments and the elements' shares have a Gaussian smearing of 0.1 eV. The PAW data and the cutoff, of 528 eV, are the defaults of the DFT code."]}, "run_times": {"this_property": ["r²SCAN single point (6 atoms, 525 k-points, spin-polarised): 35 s on 4 vCPUs (Intel Xeon).", "NumPy and SciPy, dipolar sum over the spin density: 4 s on 4 vCPUs (Intel Xeon).", "r²SCAN single point with force-theorem magnetic anisotropy, continued from the converged state (6 atoms, 525 k-points, 4,200-point k-mesh for the non-self-consistent bands, spin-polarised): 6.1 min on 4 vCPUs (Intel Xeon).", "Together these used 27 vCPU-minutes."]}}